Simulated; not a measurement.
{"formula": "NdRu4P12", "space_group": "Im-3", "property": "electric field gradients and quadrupole couplings", "method": {"name": "r²SCAN", "program": "our DFT code", "known_error": "In our tests on 74 crystals, 83 quadrupole couplings of various elements lay typically 10% from the measured ones, and within 25% four times in five, though small ones can be far off."}, "notes": ["The gradients are for atoms at rest. Vzz is the tensor's principal value of largest size. A coupling is the size of eQVzz/h, for the isotope's tabulated quadrupole moment Q (Stone, IAEA, INDC(NDS)-0833, 2021).", "In our tests on five metals of lanthanides with 4f in the core, each relaxed in both codes, our DFT code's and VASP's gradients at atoms other than the lanthanide and Pt differed by up to a quarter, and small ones and their asymmetries by more.", "Any hyperfine field from the 4f moments of Nd is left out.", "The remaining notes are on the crystal's structure and ground state.", "Nd is calculated as trivalent, with its 4f electrons held in the core, so their moment and levels are left out. Its PAW file is pslibrary's, regenerated with an added f projector that was set by agreement with VASP."], "caution": "Some of these results are doubtful; see the notes after them.", "values": {"sites": {"Nd": {"Vzz_1e21_V_per_m2": 0.0}, "Ru": {"Vzz_1e21_V_per_m2": 7.82, "asymmetry": 0.0, "Vzz_axis": "along ⟨111⟩", "isotope": "101Ru", "quadrupole_coupling_size_MHz": 87.0, "highest_NQR_line_MHz": 26.1}, "P": {"Vzz_1e21_V_per_m2": -5.66, "asymmetry": 0.6}}}, "structure": {"cell": {"a": 8.072}, "sites": [["Nd", "2a", 0, 0, 0], ["Ru", "8c", 0.25, 0.25, 0.25], ["P", "24g", 0, 0.1434, 0.3578]], "relaxed_in": "r²SCAN", "starting_structure": "a calculated one from the Materials Project"}, "ground_state": {"method": "r²SCAN", "program": "our DFT code", "energy_above_hull_meV_per_atom": 16, "magnetic_order_without_4f_moments": "none"}, "notes_on_the_results": {"notes": ["Among the atoms of Ru, Vzz lies along 4 different directions.", "By Löwdin's projections, Ru's d orbitals hold 7.47 electrons, and dxy + dx²−y² − (dxz + dyz)/2 − dz² is −0.04, with z along the axis of Vzz. These counts move charge from anions to cations, so they compare only between sites with like neighbours, and to about 0.03 electron. A positive imbalance makes Vzz more positive, but uneven p orbitals, which aren't counted, often outweigh it.", "At P, a coarser mesh of k-points may change the gradient by up to a quarter, or by 0.04 × 10²¹ V/m² where it is small."]}, "run_times": {"this_property": ["Our DFT code, r²SCAN single point with electric field gradients (17 atoms, 9×9×9 k-mesh): 7 s on 16 vCPUs (AMD EPYC).", "Our DFT code, r²SCAN single point with electric field gradients (17 atoms, 7×7×7 k-mesh): 11 s on 4 vCPUs (AMD EPYC).", "Our DFT code, r²SCAN single point (17 atoms, 7×7×7 k-mesh): 18 s on 4 vCPUs (AMD EPYC).", "Together these used 3.8 vCPU-minutes."]}}